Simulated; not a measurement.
{"formula": "Zr3N4", "space_group": "Pnma", "property": "vacancy", "of": {"defect": "N vacancy", "site": ["N", "4c", 0.397, 0.25, 0.9723], "charge": 0}, "method": {"name": "r²SCAN supercell, relaxed in a fixed cell", "program": "dft", "known_error": "In 25 pure metals the vacancy's energy was 0.3 eV from the measured one on average and up to 1.1 eV off, and five vacancies other than O's in compounds with a gap were 0.2 to 1.1 eV too low; no alloy or metallic compound was checked, and of magnetic compounds only two oxides, whose O vacancies were 0.3 and 0.9 eV too high."}, "notes": ["It is in a supercell of 112 atoms that repeats every 11.8 Å.", "In the compound the chemical potential of N is at most its element's, and wherever it is lower, the vacancy costs less by as much.", "Only the neutral defect was calculated, though in a crystal with a gap a charged one may cost less.", "An element's sites are numbered in the order in which the structure lists them.", "The remaining notes are on the crystal's structure and ground state.", "The gap in r²SCAN is typically 20 to 30% too narrow, by our tests."], "values": {"formation_energy_with_its_atom_put_in_its_element_eV": 2.86, "element_as": "N₂ molecules", "change_of_net_moment_muB": null}, "structure": {"cell": {"a": 9.798, "b": 3.282, "c": 10.818}, "sites": [["Zr", "4c", 0.0691, 0.25, 0.1249], ["Zr", "4c", 0.1069, 0.25, 0.5936], ["Zr", "4c", 0.2308, 0.25, 0.8529], ["N", "4c", 0.0059, 0.25, 0.7745], ["N", "4c", 0.2625, 0.25, 0.2151], ["N", "4c", 0.3568, 0.25, 0.4818], ["N", "4c", 0.397, 0.25, 0.9723]], "relaxed_in": "r²SCAN", "starting_structure": "a calculated one from the Materials Project"}, "ground_state": {"method": "r²SCAN", "program": "dft", "energy_above_hull_meV_per_atom": 0, "magnetic_order": "none"}, "notes_on_the_results": {"notes": ["Of the sites that DFT relaxed, the cheapest is N4. With no atom moved, it would take 3.52 eV in a run without spin, and perhaps less with spin.", "Relaxing moves the nearest atoms: 4 Zr by between 0.04 Å inwards and 0.11 Å outwards. The only distance that shortens by 0.4 Å or more, to under 3.6 Å, is N–Zr, from 3.03 to 2.45 Å.", "It has no moment in this cell, where both spins share an odd number of electrons equally, though a lone vacancy would have at least one unpaired. The crystal's gap in r²SCAN is 1.42 eV, and the vacancy leaves 2.0 electrons in it, about 0.5 eV above the valence band, and 1.0 electrons in levels about 0.1 eV under the conduction band. In so small a cell, the vacancy's energy can lie 0.5 eV from a lone one's.", "A learned potential (PET-OMat) gave DFT its first guesses, and found no other low minimum by pushing the atoms around this vacancy. From the undistorted crystal, DFT reached the same energy. Also relaxed: N1, 0.13 eV higher (its largest move is Zr's 0.14 Å and its highest filled level lies about 1.3 eV above the valence band); N3, 0.58 eV higher (its largest move is Zr's 0.14 Å and its highest filled level lies about 1.3 eV above the valence band); N2, 0.64 eV higher (its largest move is Zr's 0.12 Å and its highest filled level lies about 1.3 eV above the valence band)."]}, "run_times": {"this_property": ["The learned potential PET-OMat, relaxations of a supercell with a vacancy (111 atoms, 4 defect positions): 1.7 min on 16 vCPUs (AMD EPYC).", "r²SCAN relaxation in a fixed cell, 6 runs (4 k-points): from 2.7 min (111 atoms, 7 steps) to 5.4 min (111 atoms, 8 steps) on 16 vCPUs, summing to 24 min.", "r²SCAN single point, 16 runs (111 atoms): from 20 s (4 k-points) to 3.9 min (4 k-points, spin-polarised) on 16 vCPUs, summing to 27 min.", "r²SCAN single point, 2 runs (28 atoms): 6 s (16 k-points) and 12 s (64 k-points) on 4 vCPUs (AMD EPYC).", "Together these used 14 vCPU-hours.", "Its runs, timed or not, include those on the perfect crystal, but not any shared ones behind its element's energy."]}}